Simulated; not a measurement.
{"formula": "BaAgGa2Si", "space_group": "Imm2", "property": "electric field gradients and quadrupole couplings", "method": {"name": "r²SCAN", "program": "dft", "known_error": "In our tests on 74 crystals, 83 quadrupole couplings of various elements lay typically 10% from the measured ones, and within 25% four times in five, though small ones can be far off."}, "notes": ["The gradients are for atoms at rest. Vzz is the tensor's principal value of largest size. A coupling is the size of eQVzz/h, for the isotope's tabulated quadrupole moment Q (Stone, IAEA, INDC(NDS)-0833, 2021). A site's number counts its element's sites in the structure's order."], "caution": "Some of these results are doubtful; see the notes after them.", "values": {"sites": {"Ba": {"Vzz_1e21_V_per_m2": 3.78, "asymmetry": 0.14, "isotope": "137Ba", "quadrupole_coupling_size_MHz": 21.6, "highest_NQR_line_MHz": 10.8}, "Ag": {"Vzz_1e21_V_per_m2": -5.58, "asymmetry": 0.99}, "Ga1": {"Vzz_1e21_V_per_m2": 1.58, "asymmetry": 0.4, "Vzz_axis": "along b", "isotope": "69Ga", "quadrupole_coupling_size_MHz": 6.53, "highest_NQR_line_MHz": 3.35}, "Ga2": {"Vzz_1e21_V_per_m2": -5.27, "asymmetry": 0.09, "Vzz_axis": "along c", "isotope": "69Ga", "quadrupole_coupling_size_MHz": 21.8, "highest_NQR_line_MHz": 10.9}, "Si": {"Vzz_1e21_V_per_m2": -2.16, "asymmetry": 0.15}}}, "structure": {"cell": {"a": 4.446, "b": 4.581, "c": 10.82}, "sites": [["Ba", "2a", 0, 0, 0], ["Ag", "2b", 0, 0.5, 0.2544], ["Ga", "2a", 0, 0, 0.6159], ["Ga", "2b", 0, 0.5, 0.7475], ["Si", "2a", 0, 0, 0.3794]], "relaxed_in": "r²SCAN", "starting_structure": "a calculated one from the Alexandria database"}, "ground_state": {"method": "r²SCAN", "program": "dft", "energy_above_hull_meV_per_atom": 45, "magnetic_order": "none"}, "notes_on_the_results": {"notes": ["By Löwdin's projections, Ga1's p orbital along the axis of Vzz holds 0.71 electrons, and the two across it 0.78 each on average; Ga2's p orbital along the axis of Vzz holds 0.74 electrons, and the two across it 0.68 each on average. These counts move charge from anions to cations, so they compare only between sites with like neighbours, and to about 0.03 electron. In our tests an imbalance of under 0.2 electron followed the gradient poorly.", "At Ba, Ag and Si, a coarser mesh of k-points may change the gradient by up to a quarter, or by 0.04 × 10²¹ V/m² where it is small.", "Where the asymmetry is near 1, Vzz's sign and axis say little."]}, "run_times": {"this_property": ["r²SCAN single point with electric field gradients (5 atoms, 3,888 k-points): 25 s on 16 vCPUs (AMD EPYC).", "r²SCAN single point with electric field gradients (5 atoms, 1,600 k-points): 37 s on 4 vCPUs (AMD EPYC).", "r²SCAN single point (5 atoms, 864 k-points): 36 s on 4 vCPUs (AMD EPYC).", "Together these used 12 vCPU-minutes."]}}